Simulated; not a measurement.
{"formula": "Sr4In3Ga", "space_group": "Pmm2", "property": "orbital make-up of the electronic states", "method": {"name": "r²SCAN, with Löwdin's projections of the states", "program": "our DFT code", "known_error": "In our tests on 61 crystals, our DFT code and VASP agreed within 0.05 eV on a centre and 1 point on a share nine times in ten, but another choice of orbitals often changes a share by 10 to 60% of itself, and typically moves a centre by 0.1 eV, or by 0.3 for an early metal's d and 0.7 for a metal's p."}, "notes": ["Our DFT code projects the states on free atoms' orbitals, made orthogonal by Löwdin's method, and our own script averages over energy, so counts and shares are approximate.", "A shell's centre is the mean energy of the middle 80% of its filled states, over all its element's atoms, and its marks are the means around their 10% and 90% points. Its count includes its share of the bonds, so a formally empty shell has one too.", "Energies are from the Fermi level, and states are counted down to −17 eV. A shell may have gaps between its marks, so its centre is a mean and needn't be a level. Weight in a distant band can pull a mark far out, and the centre too.", "Densities of states are of both spins, and are converged to about 5%, except beside narrow peaks and in dips. Those at the Fermi level are averaged over about 0.1 eV, so beside a steep edge they take in its tail.", "The rest of the states lies in shells that aren't named, such as most elements' outer s, or in no orbital, as between the atoms. Most metals' empty p shells aren't projected on, so their neighbours' counts and shares take in part of that weight.", "The empty d shell of Sr is projected on for the shares, and not for the counts.", "The d shell of Sr is wide enough to take in part of the neighbours' states, so its weight at the Fermi level can be too high.", "These states are calculated without spin–orbit coupling, which would split In 5p."], "values": {"filled_shells": {"In 5s": {"electrons_per_atom": 1.4, "centre_eV": -5.22, "lower_mark_eV": -6.9, "upper_mark_eV": -2.6}, "In 5p": {"electrons_per_atom": 2.8, "centre_eV": -1.37, "lower_mark_eV": -4.5, "upper_mark_eV": -0.3}, "Ga 4s": {"electrons_per_atom": 1.5, "centre_eV": -5.69, "lower_mark_eV": -7.1, "upper_mark_eV": -3.0}, "Ga 4p": {"electrons_per_atom": 2.8, "centre_eV": -1.27, "lower_mark_eV": -4.1, "upper_mark_eV": -0.3}}, "states_at_the_fermi_level_per_eV_per_atom": 0.52, "mean_states_per_eV_per_atom_in_ranges_from_the_fermi_level": {"−1.5 to 0 eV": 0.73, "−0.3 to 0 eV": 0.58, "0 to 0.3 eV": 0.47, "0 to 1.5 eV": 0.66}, "shares_at_the_fermi_level_percent": {"In 5p": 40, "Sr 4d": 37, "Ga 4p": 16, "In 5s": 1, "Ga 4s": 1, "the rest": 5}, "states_at_the_fermi_level_per_eV_per_atom_of_its_element": {"Sr 4d": 0.38, "In 5s": 0.02, "In 5p": 0.55, "Ga 4s": 0.022, "Ga 4p": 0.65}}, "structure": {"cell": {"a": 4.451, "b": 4.868, "c": 12.659}, "sites": [["Sr", "1a", 0, 0, 0], ["Sr", "1b", 0, 0.5, 0.282], ["Sr", "1c", 0.5, 0, 0.4947], ["Sr", "1d", 0.5, 0.5, 0.7941], ["In", "1a", 0, 0, 0.7145], ["In", "1b", 0, 0.5, 0.5724], ["In", "1c", 0.5, 0, 0.2078], ["Ga", "1d", 0.5, 0.5, 0.072]], "relaxed_in": "r²SCAN", "starting_structure": "a calculated one from the Alexandria database"}, "ground_state": {"method": "r²SCAN", "program": "our DFT code", "energy_above_hull_meV_per_atom": 23, "magnetic_order": "none"}, "notes_on_the_results": {"notes": ["Within 1.5 eV of the Fermi level the density of states, per eV and atom and averaged over about 0.1 eV, is highest (1.00) at −0.70 eV. It stays above half of that from −1.53 to +0.03 eV, which reaches beyond those 1.5 eV. Within 1.5 eV of the Fermi level it is lowest (0.42) at +0.30 eV."]}, "run_times": {"this_property": ["Our DFT code, r²SCAN single point with density of states, 2 runs (8 atoms, 168 k-points, 1,260-point k-mesh for the density of states): 49 to 52 s each on 16 vCPUs (AMD EPYC).", "Of these, the runs added for the analysis of the shells (methods run: r²SCAN) used 14 vCPU-minutes.", "Of these, the runs added for the analysis of the Fermi level (methods run: r²SCAN) used 13 vCPU-minutes.", "A calculation may also rest on runs that weren't added for it."]}}